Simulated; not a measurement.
{"reaction": "TiCl3(NEtMe) → TiCl3(NHMe) + C2H4", "what": "Loss of an alkene from NEtMe in trichloro(ethylmethylamido)titanium, in the gas", "ligands": {"NEtMe": "ethylmethylamido", "NHMe": "methylamido"}, "about": "Each species is calculated as one uncharged molecule in vacuum, in its lowest form found, whatever its form in a real solid, liquid or vapour. Molecules are chosen to fill series, and some have never been made.", "series": ["Loss of an alkene from NEtMe in MCl3(NEtMe), in the gas", "Loss of an alkene from X in TiCl3X, in the gas", "Loss of an alkene from NEtMe in Ti(NEtMe)Z3, in the gas"], "method": {"program": "The DFT code, in Gaussian basis sets, with all electrons and scalar relativity (X2C).", "structures": "Shapes, conformers and spins were searched with the learned potential OrbMol-v2. The lowest few of each spin were then relaxed in PBE0-D3(BJ), which also gave the harmonic vibrations. That used x2c-TZVPPall on C and H, and the energies' basis on other atoms.", "energies": "Single points on those structures, each with a search for lower electronic states, in x2c-TZVPPall (quadruple zeta from K on) with added diffuse functions, and with no counterpoise correction. Open shells are unrestricted, and so is a singlet where that lowers it. Each species has the spin that is lowest in ωB97M-V, which is the main method. ωB97M(2) is a double hybrid.", "CCSD(T)": "On restricted Hartree–Fock orbitals, in x2c-TZVPPall, plus MP2's change on going to x2c-QZVPPall with added diffuse functions. Hf to Hg instead have cc-pwCVTZ-PP and cc-pwCVQZ-PP, with core potentials. The valence is correlated, with any shells just under it, and the rest is frozen. It isn't extrapolated to a complete basis.", "thermal_terms": "An ideal gas at 1 bar, of rigid rotors with PBE0-D3(BJ)'s unscaled harmonic vibrations. The entropy of modes under about 100 cm⁻¹ is damped by Grimme's formula. Only one conformer counts, so entropies and free energies of floppy molecules are rough. All the methods share these terms, and the spin–orbit shift.", "charges_and_bond_orders": "Intrinsic charges and spin populations come from the DFT code's own form of intrinsic atomic orbitals, and bond orders are Wiberg–Mayer indices in similar orbitals.", "spin_orbit_coupling": "Only degenerate radicals' first-order lowering is counted, from their PBE0 orbitals, or for a free atom from the DFT code's built-in PBE atom."}, "check_against_measurements": "This kind of step is unchecked, as the check had no such case. On 16 measured enthalpies of reductive elimination (of H2, CH4, SiH4 or a halogen, mostly from groups 13 and 14), ωB97M-V is off by a mean of 11 kJ/mol (3.7%), and passes the marks that were set beforehand.", "check_of_the_search": "Of 139 random reactions that were searched again, with 2.5 times the effort and other random starts, 0 of 263 species and 2 of 32 saddles came out over 4 kJ/mol lower. The largest fall in a barrier was 41 kJ/mol (13%). The reaction enthalpies moved by a mean of 0.1 kJ/mol (0.04%). That leaves out 1 whose repeat hadn't ended.", "products_less_reactants": {"enthalpy_at_298_K_kJ_per_mol": {"ωB97M-V": 90.5, "PBE0-D3(BJ)": 105.4, "r²SCAN-D4": 96.7, "ωB97M(2)": 98.3, "CCSD(T)": 93.6}, "agreement": "The 5 values agree on its sign. They span 15 kJ/mol, or 17% of ωB97M-V's.", "its_parts_kJ_per_mol": {"ωB97M-V electronic energy": 102.1, "spin–orbit shift": 0.0, "PBE0-D3(BJ) zero-point energy": -15.4, "heating to 298 K": 3.7}, "PBE0-D3(BJ)_entropy_at_298_K_J_per_mol_K": 166, "ωB97M-V_Gibbs_energy_at_1_bar_kJ_per_mol": {"298 K": 41, "500 K": 7, "700 K": -28}, "D3(BJ)_dispersion's_part_of_PBE0's_value_kJ_per_mol": 14.7}, "barrier": {"path": "One step, in the reactant's spin, in which a hydrogen moves from the alkyl group's second carbon to the ligand's donor atom, whose bond to that group breaks. No other mechanism was searched, and one may be faster.", "search": "It's the lowest found in 16 tries with the learned potential OrbMol-v2, refined in PBE0-D3(BJ). It was followed downhill to both sides in PBE0-D3(BJ) too.", "check_against_measurements": "This kind of step is unchecked, as the check had no such case. A check on 9 measured activation energies (of β-hydride elimination from alkyls of B, Al and Ga, and of the decay of SiH4, Si2H6 and GeH4) missed its marks, as only 5 gave a saddle in PBE0. With ωB97M-V added for such saddles, 9 of the same cases give one, and ωB97M-V is off by a mean of 10 kJ/mol (6.3%), and most on Si2H6, whose saddle lies under its products. Its changes between like molecules are 83% off, and too few are clear for a verdict.", "from_the_separate_reactants_to_the_saddle_without_tunnelling": {"enthalpy_at_298_K_kJ_per_mol": {"ωB97M-V": 298.4, "PBE0-D3(BJ)": 292.6, "r²SCAN-D4": 275.8, "ωB97M(2)": 293.5, "CCSD(T)": 295.5}, "agreement": "The 5 values agree on its sign. They span 23 kJ/mol, or 8% of ωB97M-V's.", "its_parts_kJ_per_mol": {"ωB97M-V electronic energy": 320.8, "spin–orbit shift": 0.0, "PBE0-D3(BJ) zero-point energy": -23.4, "heating to 298 K": 1.0}, "PBE0-D3(BJ)_entropy_at_298_K_J_per_mol_K": 7, "ωB97M-V_Gibbs_energy_at_1_bar_kJ_per_mol": {"298 K": 296, "500 K": 295, "700 K": 293}, "D3(BJ)_dispersion's_part_of_PBE0's_value_kJ_per_mol": -1.6}, "saddle_in_PBE0-D3(BJ)": {"imaginary_wavenumber_cm⁻¹": 1579, "breaking": [{"bond": "C–H", "length_Å": 1.277, "order": 0.48}, {"bond": "N–C", "length_Å": 2.29, "order": 0.29}], "forming": [{"bond": "N–H", "length_Å": 1.55, "order": 0.23}], "moving_hydrogen's_intrinsic_charge_e": 0.31, "centre's_intrinsic_charge_e": 1.19, "atoms_Å": "Ti 0.000 0.000 0.000; Cl -1.682 1.405 0.263; Cl 1.884 0.764 0.885; Cl 0.302 -0.671 -2.113; C -0.101 -3.732 -0.496; C 0.958 -3.147 0.191; N -0.417 -1.459 0.900; C -0.943 -1.907 2.153; H -0.652 -4.537 -0.025; H -0.115 -3.675 -1.576; H -0.615 -2.637 -0.087; H 1.668 -2.507 -0.317; H 1.159 -3.365 1.232; H -0.277 -1.646 2.982; H -1.088 -2.998 2.164; H -1.917 -1.447 2.349"}}, "rates": {"method": "Transition-state theory for this one path, with no tunnelling or recrossing. It's capped where the step or its reverse would outrun the collisions of hard spheres 5 Å across. It's the forward rate alone, in the high-pressure limit, so a small molecule at a reactor's pressure can be far slower, and a surface far faster. The rates aren't checked against measurements, and an error of 10 kJ/mol changes one 8-fold at 300 °C. The methods share their entropies, whose error can be tenfold too, and isn't in the spread.", "200 °C": {"log10_of_the_rate_per_s": {"ωB97M-V": -19.6, "PBE0-D3(BJ)": -18.9, "r²SCAN-D4": -17.1, "ωB97M(2)": -19.0, "CCSD(T)": -19.3}, "spread_across_methods_in_powers_of_ten": 2.5, "in_ωB97M-V": {"set_by": "the saddle", "ΔH_kJ_per_mol": 300, "log10_of_the_prefactor_of_exp(−ΔH/RT)_per_s": 13.5}}, "300 °C": {"log10_of_the_rate_per_s": {"ωB97M-V": -13.7, "PBE0-D3(BJ)": -13.2, "r²SCAN-D4": -11.7, "ωB97M(2)": -13.3, "CCSD(T)": -13.5}, "spread_across_methods_in_powers_of_ten": 2.1, "in_ωB97M-V": {"set_by": "the saddle", "ΔH_kJ_per_mol": 300, "log10_of_the_prefactor_of_exp(−ΔH/RT)_per_s": 13.6}}, "400 °C": {"log10_of_the_rate_per_s": {"ωB97M-V": -9.6, "PBE0-D3(BJ)": -9.1, "r²SCAN-D4": -7.8, "ωB97M(2)": -9.2, "CCSD(T)": -9.4}, "spread_across_methods_in_powers_of_ten": 1.8, "in_ωB97M-V": {"set_by": "the saddle", "ΔH_kJ_per_mol": 301, "log10_of_the_prefactor_of_exp(−ΔH/RT)_per_s": 13.7}}}, "species": [{"species": "TiCl3(NEtMe)", "name": "trichloro(ethylmethylamido)titanium", "formula": "C3H8Cl3NTi", "spin": "singlet", "starts_relaxed": {"by the learned potential": 24, "by DFT, until clearly higher": 2}, "in_PBE0-D3(BJ)": {"bonds_to_the_centre": [{"ligand": "Cl", "count": 2, "distances_Å": {"Ti–Cl": 2.207}, "bond_order": 0.93, "relaxed_force_constant_N_per_m": 230, "ligand's_intrinsic_charge_e": -0.4}, {"ligand": "Cl", "count": 1, "distances_Å": {"Ti–Cl": 2.189}, "bond_order": 1.01, "relaxed_force_constant_N_per_m": 242, "ligand's_intrinsic_charge_e": -0.36}, {"ligand": "NEtMe", "count": 1, "distances_Å": {"Ti–N": 1.823}, "bond_order": 1.21, "relaxed_force_constant_N_per_m": 395, "ligand's_intrinsic_charge_e": -0.08}], "angles_degrees": {"Cl–Ti–Cl": [110, 111, 112], "Cl–Ti–N": [107, 108]}, "centre's_charge_e": {"intrinsic": 1.22, "Bader": 2.07}, "dipole_moment_D": 4.28, "highest_filled_level_eV": -7.59, "orbital_gap_eV": 4.8, "zero_point_energy_kJ_per_mol": 301.4, "entropy_at_298_K_J_per_mol_K": 463, "strongest_harmonic_infrared_bands_[cm⁻¹,km/mol]": [[482, 146], [492, 141], [641, 54], [1021, 66], [3017, 62]], "atoms_Å": "Ti 0.000 0.000 0.000; Cl -0.877 -1.426 -1.439; Cl 0.336 1.959 -0.917; Cl 1.854 -0.828 0.867; C -0.954 -0.999 3.506; C -1.438 -1.020 2.069; N -1.197 0.228 1.355; C -1.960 1.370 1.796; H -1.121 -1.973 3.968; H -1.485 -0.254 4.099; H 0.114 -0.779 3.544; H -2.510 -1.250 2.012; H -0.932 -1.832 1.532; H -3.031 1.141 1.771; H -1.693 1.654 2.818; H -1.770 2.221 1.145"}}, {"species": "TiCl3(NHMe)", "name": "trichloro(methylamido)titanium", "formula": "CH4Cl3NTi", "spin": "singlet", "starts_relaxed": {"by the learned potential": 16, "by DFT, until clearly higher": 1}, "in_PBE0-D3(BJ)": {"bonds_to_the_centre": [{"ligand": "Cl", "count": 1, "distances_Å": {"Ti–Cl": 2.185}, "bond_order": 1.02, "relaxed_force_constant_N_per_m": 248, "ligand's_intrinsic_charge_e": -0.35}, {"ligand": "Cl", "count": 2, "distances_Å": {"Ti–Cl": 2.197}, "bond_order": 0.96, "relaxed_force_constant_N_per_m": 239, "ligand's_intrinsic_charge_e": -0.38}, {"ligand": "NHMe", "count": 1, "distances_Å": {"Ti–N": 1.829}, "bond_order": 1.22, "relaxed_force_constant_N_per_m": 395, "ligand's_intrinsic_charge_e": -0.13}], "angles_degrees": {"Cl–Ti–Cl": [109, 113], "Cl–Ti–N": [107]}, "centre's_charge_e": {"intrinsic": 1.24, "Bader": 2.08}, "dipole_moment_D": 3.56, "highest_filled_level_eV": -8.0, "orbital_gap_eV": 5.03, "zero_point_energy_kJ_per_mol": 151.9, "entropy_at_298_K_J_per_mol_K": 410, "strongest_harmonic_infrared_bands_[cm⁻¹,km/mol]": [[504, 357], [674, 98], [1118, 82], [3029, 33], [3574, 67]], "atoms_Å": "Ti 0.000 0.000 0.000; Cl -0.583 1.862 -0.982; Cl 0.717 0.294 2.056; Cl 1.503 -1.144 -1.122; C -1.584 -2.360 0.664; N -1.506 -1.032 0.096; H -0.599 -2.674 1.015; H -1.918 -3.089 -0.079; H -2.265 -2.385 1.519; H -2.386 -0.681 -0.262"}}, {"species": "C2H4", "name": "ethylene", "formula": "C2H4", "smiles": "C=C", "spin": "singlet"}], "run_times": ["search over shapes, conformers and spins, with the learned potential OrbMol-v2, 3 runs (6 to 16 atoms): 14 to 64 s each on 4 vCPUs (AMD EPYC).", "PBE0-D3(BJ) relaxations and vibrations, in the DFT code (16 atoms): 308 s on 8 vCPUs (AMD EPYC).", "single points in four functionals, with PBE0's charges and bond orders, in the DFT code, 2 runs (16 atoms): 161 to 165 s each on 8 vCPUs (AMD EPYC).", "PBE0-D3(BJ) relaxations and vibrations, in the DFT code, 2 runs (6 to 10 atoms): 10 to 227 s each on 4 vCPUs (AMD EPYC).", "single points in four functionals, with PBE0's charges and bond orders, in the DFT code, 2 runs (6 to 10 atoms): 17 to 99 s each on 4 vCPUs (AMD EPYC).", "CCSD(T) in a triple-zeta basis, and MP2 in a quadruple-zeta one, in the DFT code, 3 runs (10 to 16 atoms): 81 to 532 s each on 16 vCPUs (AMD EPYC).", "CCSD(T) in a triple-zeta basis, and MP2 in a quadruple-zeta one, in the DFT code (6 atoms): 5 s on 4 vCPUs (AMD EPYC).", "search for the saddle point, with the learned potential OrbMol-v2 (16 atoms): 263 s on 4 vCPUs (AMD EPYC).", "PBE0-D3(BJ) saddle search and vibrations, in the DFT code (16 atoms): 842 s on 8 vCPUs (AMD EPYC)."]}